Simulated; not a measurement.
{"formula": "Sc2GaBi", "space_group": "Cmcm", "property": "optical response and colour of a metal", "method": {"name": "r²SCAN", "program": "dft", "known_error": "In our tests on 21 metals, its reflectance near 633 nm missed the measured one by 4 percentage points in the median, but by 19 to 28 in copper, TiN and AuAl₂, and in an earlier test by 38 in VN."}, "notes": ["The spectrum is that of independent particles, without local fields or spin–orbit coupling. The free electrons' damping isn't calculated, but taken as 0.1 eV. The transitions between bands are smeared by 0.1 eV, and their lifetimes, which would smooth peaks and dips, are left out.", "A reflectance is a flat surface's at normal incidence, and the colour is that of its mirror reflection in daylight. They and ε are means over polarisations. The film is free-standing and has that mean ε, and the sunlight is AM1.5G. The sphere is far smaller than the wavelength, and a value for a range is a mean over photon energy.", "The lowest plasmon is taken as the first energy at which ε₁ rises through zero with an ε₂ under 2, or under 5 if that zero is sharp. The strongest peak of energy loss can lie far higher. Over 8 eV ε₁ often grazes zero, so the plasmon can be many eV wide, and another zero could have counted. Its energy hasn't been tested against measurement."], "values": {"unscreened_plasma_energy_of_free_electrons_eV": 2.34, "least_unscreened_plasma_energy_over_polarisations_eV": 1.56, "polarisation_of_plasmon_and_onset": "along c", "lowest_plasmon_eV": 14.54, "interband_onset_eV": null, "reflectance_percent": {"450 nm": 41, "550 nm": 48, "633 nm": 49, "650 nm": 49}, "permittivity_at_633_nm": {"ε1": 5.0, "ε2": 20}, "interband_ε2": {"0.5 eV": 20, "0.75 eV": 24, "1 eV": 21, "1.25 eV": 19, "1.5 eV": 19, "2 eV": 20, "3 eV": 12, "5 eV": 9.1}, "colour_CIELAB": {"L*": 75, "a*": 0, "b*": 7, "C*": 7}, "sunlight_absorbed_by_an_opaque_piece_percent": 52, "daylight_through_a_10_nm_film_percent": 27, "width_of_hyperbolic_range_eV": 0.0, "absorption_of_a_small_sphere_in_water_um2_per_um3": {"400 to 700 nm": 15, "700 to 1350 nm": 5.1}, "mean_interband_ε2_from_800_to_2500_nm": 21}, "structure": {"cell": {"a": 4.213, "b": 22.079, "c": 4.059}, "sites": [["Sc", "4c", 0, 0.0569, 0.25], ["Sc", "4c", 0, 0.3286, 0.25], ["Ga", "4c", 0, 0.4626, 0.25], ["Bi", "4c", 0, 0.1893, 0.25]], "relaxed_in": "r²SCAN", "starting_structure": "a calculated one from the Alexandria database"}, "ground_state": {"method": "r²SCAN", "program": "dft", "energy_above_hull_meV_per_atom": 56, "magnetic_order": "none"}, "notes_on_the_results": {"notes": ["The free electrons' plasma energy is 2.34 eV (2.6 along a, 1.6 along b and 2.6 along c). The plasmon is given for light polarised along c, where the crystal conducts best. That polarisation's ε₁ first rises through zero at 0.51 eV, but with an ε₂ of 26 that is too damped to count as a plasmon. The lowest zero that is sharp, or has little loss, is the plasmon at 14.54 eV.", "For light polarised along c, the ε₂ of the transitions between bands is already over 1 at 0.3 eV, the lowest energy that is looked at, so no onset is given. A clear window, in which it stays under 1 just above the plasmon, is looked for only where the plasmon lies under 5 eV.", "At 633 nm, by axis, ε is 6.3 + 15i along a, 4.9 + 27i along b and 3.8 + 17i along c. Depending on the polarisation, it reflects 45% along a, 56% along b and 48% along c, a contrast of 12 points by the unrounded values.", "The absorption of a small sphere of it in water has no strong, clear peak between 0.5 and 5 eV, but rises to 58 μm² per μm³ by 5 eV. The sphere's plasmon needs ε₁ near −3.5 and a small ε₂.", "From 3.99 eV to 4.66 eV, ε₁ is negative for one polarisation and positive for another, and that is the widest of several such stretches. But to count as hyperbolic it has to be larger in size than ε₂ in both, and no such range is 0.05 eV wide. Within that stretch it comes nearest at 4.32 eV, where ε is −1.6 + 11i along a, 2.5 + 10i along b and −0.61 + 11i along c."]}, "run_times": {"this_property": ["r²SCAN single point with independent-particle optics (8 atoms, 360 k-points, 180-point k-mesh for the optics, 126 bands, k·p interpolation between the k-points): 1.7 min on 4 vCPUs (AMD EPYC)."]}}